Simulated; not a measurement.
{"series": "A molecule parts over two of the surface's atoms (the etchant: HX; the proton's relay: none; the surface: bare amorphous Al₂O₃; the earlier steps: 1 × HX on one Al; the atoms to which its halves are drawn: Al and O)", "what_changes": "the halogen X", "about": "These values are gathered from the members' own records, and the series may have further members that aren't given here. A pair of members is compared in the methods that have both. The methods disagree on it if two put it in opposite orders, each by more than any stated margin, and it's otherwise too close to tell if one is within that margin. Signs are counted likewise. A percentage is null where the mean size is within the margin. Agreement between methods doesn't show that they're right.", "quantities": [{"quantity": "the barrier from the lowest earlier minimum on the surface to the saddle, in eV", "methods_and_checks": ["Plane-wave PAW DFT on slabs in VASP 6.6.1, with no zero-point terms. A learned potential proposed the structures, r²SCAN+rVV10 converged them, and any other method is a single point on those. This sort of step hasn't been checked against measurements. Where 17 saddles from the same search were set against experiments, mostly for small molecules on silicon and metals, r²SCAN+rVV10's energy from the gas was off by 0.38 eV on average (70% of their mean size), and too low in 16. These checks, and any counts of repeated searches, are from calculations in our DFT code, another code. The quickest 26 of 28 steps that were searched afresh in both codes had the same sort of outcome, though in one a search found only a part of the path. Their r²SCAN+rVV10 barriers and other energies differed by a mean 0.018 eV (under 2%), and by at most 0.05 eV but for two reaction energies (0.13 and 0.28 eV), whose searches probably found different products. The other 2 weren't compared. RPBE has no dispersion term, so can put a state that dispersion binds, as it does a large adsorbed molecule, far too high. The methods' agreement is therefore also counted without it."], "members": [{"member": "F", "note": "Its own record lists a doubt. It's at Al88, which its earlier steps chose, so other members may be at other sites of the glass.", "r²SCAN+rVV10": 0.33, "HSE06-D3(BJ)": 0.27, "rev-vdW-DF2": 0.34, "RPBE": 0.24}, {"member": "Cl", "note": "Its own record lists a doubt. On its path the gas has already split at other atoms by intermediate 1, at -0.79 eV in r²SCAN+rVV10, and the way on to the named cation is uphill. It's at Al88, which its earlier steps chose, so other members may be at other sites of the glass. The barrier counts from intermediate 1, in which other bonds have already changed, and so is that of the way on from there. DFT also followed a path whose top lies 0.19 eV lower. It was passed over for a side reaction or for its product, so there may be an easier way. Its path leads to *AlCl–Cl + H (on 1 O), in a form 0.71 eV above the lowest product found in r²SCAN+rVV10. The barrier to that one wasn't calculated. ", "r²SCAN+rVV10": 0.63, "HSE06-D3(BJ)": 0.66, "rev-vdW-DF2": 0.49, "RPBE": 0.66}, {"member": "Br", "note": "Its own record lists a doubt. On its path the gas has already split at other atoms by intermediate 1, at -0.83 eV in r²SCAN+rVV10, and the way on to the named cation is uphill. It's at Al88, which its earlier steps chose, so other members may be at other sites of the glass. The barrier counts from intermediate 1, in which other bonds have already changed, and so is that of the way on from there. ", "r²SCAN+rVV10": 0.54, "HSE06-D3(BJ)": 0.55, "rev-vdW-DF2": 0.42, "RPBE": 0.58}], "agreement": {"margin": 0.03, "all methods but RPBE": {"on_each_member's_sign": {"agree": 3, "disagree": 0}, "on_each_pair's_order": {"agree": 3, "disagree": 0}}, "all methods": {"on_each_member's_sign": {"agree": 3, "disagree": 0}, "on_each_pair's_order": {"agree": 3, "disagree": 0}}, "HSE06-D3(BJ) against r²SCAN+rVV10": {"on_each_member's_sign": {"agree": 3, "disagree": 0}, "on_each_pair's_order": {"agree": 3, "disagree": 0}, "mean_difference": -0.00667, "mean_absolute_difference_as_percent_of_the_mean_size": 6.7, "mean_absolute_difference_in_changes_between_members_as_percent_of_their_mean_size": 30.0}, "rev-vdW-DF2 against r²SCAN+rVV10": {"on_each_member's_sign": {"agree": 3, "disagree": 0}, "on_each_pair's_order": {"agree": 3, "disagree": 0}, "mean_difference": -0.0833, "mean_absolute_difference_as_percent_of_the_mean_size": 18.0, "mean_absolute_difference_in_changes_between_members_as_percent_of_their_mean_size": 50.0}, "RPBE against r²SCAN+rVV10": {"on_each_member's_sign": {"agree": 3, "disagree": 0}, "on_each_pair's_order": {"agree": 3, "disagree": 0}, "mean_difference": -0.00667, "mean_absolute_difference_as_percent_of_the_mean_size": 10.7, "mean_absolute_difference_in_changes_between_members_as_percent_of_their_mean_size": 43.3}}}, {"quantity": "the largest rise on the whole way from the reactants to the products, any desorption included, in eV", "methods_and_checks": ["Plane-wave PAW DFT on slabs in VASP 6.6.1, with no zero-point terms. A learned potential proposed the structures, r²SCAN+rVV10 converged them, and any other method is a single point on those. This sort of step hasn't been checked against measurements. Where 17 saddles from the same search were set against experiments, mostly for small molecules on silicon and metals, r²SCAN+rVV10's energy from the gas was off by 0.38 eV on average (70% of their mean size), and too low in 16. These checks, and any counts of repeated searches, are from calculations in our DFT code, another code. The quickest 26 of 28 steps that were searched afresh in both codes had the same sort of outcome, though in one a search found only a part of the path. Their r²SCAN+rVV10 barriers and other energies differed by a mean 0.018 eV (under 2%), and by at most 0.05 eV but for two reaction energies (0.13 and 0.28 eV), whose searches probably found different products. The other 2 weren't compared. RPBE has no dispersion term, so can put a state that dispersion binds, as it does a large adsorbed molecule, far too high. The methods' agreement is therefore also counted without it."], "members": [{"member": "F", "note": "Its own record lists a doubt. It's at Al88, which its earlier steps chose, so other members may be at other sites of the glass.", "r²SCAN+rVV10": 0.33, "HSE06-D3(BJ)": 0.27, "rev-vdW-DF2": 0.34, "RPBE": 0.24}, {"member": "Cl", "note": "Its own record lists a doubt. On its path the gas has already split at other atoms by intermediate 1, at -0.79 eV in r²SCAN+rVV10, and the way on to the named cation is uphill. It's at Al88, which its earlier steps chose, so other members may be at other sites of the glass. Its path leads to *AlCl–Cl + H (on 1 O), in a form 0.71 eV above the lowest product found in r²SCAN+rVV10. The barrier to that one wasn't calculated. ", "r²SCAN+rVV10": 0.63, "HSE06-D3(BJ)": 0.66, "rev-vdW-DF2": 0.49, "RPBE": 0.66}, {"member": "Br", "note": "Its own record lists a doubt. On its path the gas has already split at other atoms by intermediate 1, at -0.83 eV in r²SCAN+rVV10, and the way on to the named cation is uphill. It's at Al88, which its earlier steps chose, so other members may be at other sites of the glass. ", "r²SCAN+rVV10": 0.54, "HSE06-D3(BJ)": 0.55, "rev-vdW-DF2": 0.42, "RPBE": 0.58}], "agreement": {"margin": 0.03, "all methods but RPBE": {"on_each_member's_sign": {"agree": 3, "disagree": 0}, "on_each_pair's_order": {"agree": 3, "disagree": 0}}, "all methods": {"on_each_member's_sign": {"agree": 3, "disagree": 0}, "on_each_pair's_order": {"agree": 3, "disagree": 0}}, "HSE06-D3(BJ) against r²SCAN+rVV10": {"on_each_member's_sign": {"agree": 3, "disagree": 0}, "on_each_pair's_order": {"agree": 3, "disagree": 0}, "mean_difference": -0.00667, "mean_absolute_difference_as_percent_of_the_mean_size": 6.7, "mean_absolute_difference_in_changes_between_members_as_percent_of_their_mean_size": 30.0}, "rev-vdW-DF2 against r²SCAN+rVV10": {"on_each_member's_sign": {"agree": 3, "disagree": 0}, "on_each_pair's_order": {"agree": 3, "disagree": 0}, "mean_difference": -0.0833, "mean_absolute_difference_as_percent_of_the_mean_size": 18.0, "mean_absolute_difference_in_changes_between_members_as_percent_of_their_mean_size": 50.0}, "RPBE against r²SCAN+rVV10": {"on_each_member's_sign": {"agree": 3, "disagree": 0}, "on_each_pair's_order": {"agree": 3, "disagree": 0}, "mean_difference": -0.00667, "mean_absolute_difference_as_percent_of_the_mean_size": 10.7, "mean_absolute_difference_in_changes_between_members_as_percent_of_their_mean_size": 43.3}}}, {"quantity": "the saddle's energy from the gas, in eV", "methods_and_checks": ["Plane-wave PAW DFT on slabs in VASP 6.6.1, with no zero-point terms. A learned potential proposed the structures, r²SCAN+rVV10 converged them, and any other method is a single point on those. This sort of step hasn't been checked against measurements. Where 17 saddles from the same search were set against experiments, mostly for small molecules on silicon and metals, r²SCAN+rVV10's energy from the gas was off by 0.38 eV on average (70% of their mean size), and too low in 16. These checks, and any counts of repeated searches, are from calculations in our DFT code, another code. The quickest 26 of 28 steps that were searched afresh in both codes had the same sort of outcome, though in one a search found only a part of the path. Their r²SCAN+rVV10 barriers and other energies differed by a mean 0.018 eV (under 2%), and by at most 0.05 eV but for two reaction energies (0.13 and 0.28 eV), whose searches probably found different products. The other 2 weren't compared. RPBE has no dispersion term, so can put a state that dispersion binds, as it does a large adsorbed molecule, far too high. The methods' agreement is therefore also counted without it."], "members": [{"member": "F", "note": "Its own record lists a doubt. It's at Al88, which its earlier steps chose, so other members may be at other sites of the glass.", "r²SCAN+rVV10": -0.68, "HSE06-D3(BJ)": -0.58, "rev-vdW-DF2": -0.59, "RPBE": -0.25}, {"member": "Cl", "note": "Its own record lists a doubt. On its path the gas has already split at other atoms by intermediate 1, at -0.79 eV in r²SCAN+rVV10, and the way on to the named cation is uphill. It's at Al88, which its earlier steps chose, so other members may be at other sites of the glass. Its path leads to *AlCl–Cl + H (on 1 O), in a form 0.71 eV above the lowest product found in r²SCAN+rVV10. The barrier to that one wasn't calculated. ", "r²SCAN+rVV10": -0.16, "HSE06-D3(BJ)": -0.16, "rev-vdW-DF2": -0.19, "RPBE": 0.37}, {"member": "Br", "note": "Its own record lists a doubt. On its path the gas has already split at other atoms by intermediate 1, at -0.83 eV in r²SCAN+rVV10, and the way on to the named cation is uphill. It's at Al88, which its earlier steps chose, so other members may be at other sites of the glass. ", "r²SCAN+rVV10": -0.29, "HSE06-D3(BJ)": -0.35, "rev-vdW-DF2": -0.28, "RPBE": 0.28}], "agreement": {"margin": 0.03, "all methods but RPBE": {"on_each_member's_sign": {"agree": 3, "disagree": 0}, "on_each_pair's_order": {"agree": 3, "disagree": 0}}, "all methods": {"on_each_member's_sign": {"agree": 1, "disagree": 2}, "on_each_pair's_order": {"agree": 3, "disagree": 0}}, "HSE06-D3(BJ) against r²SCAN+rVV10": {"on_each_member's_sign": {"agree": 3, "disagree": 0}, "on_each_pair's_order": {"agree": 3, "disagree": 0}, "mean_difference": 0.0133, "mean_absolute_difference_as_percent_of_the_mean_size": 14.2, "mean_absolute_difference_in_changes_between_members_as_percent_of_their_mean_size": 30.8}, "rev-vdW-DF2 against r²SCAN+rVV10": {"on_each_member's_sign": {"agree": 3, "disagree": 0}, "on_each_pair's_order": {"agree": 3, "disagree": 0}, "mean_difference": 0.0233, "mean_absolute_difference_as_percent_of_the_mean_size": 11.5, "mean_absolute_difference_in_changes_between_members_as_percent_of_their_mean_size": 23.1}, "RPBE against r²SCAN+rVV10": {"on_each_member's_sign": {"agree": 1, "disagree": 2}, "on_each_pair's_order": {"agree": 3, "disagree": 0}, "mean_difference": 0.51, "mean_absolute_difference_as_percent_of_the_mean_size": 135.4, "mean_absolute_difference_in_changes_between_members_as_percent_of_their_mean_size": 26.9}}}, {"quantity": "the adsorption energy, in eV", "methods_and_checks": ["Plane-wave PAW DFT on slabs in VASP 6.6.1, with no zero-point terms. A learned potential proposed the structures, r²SCAN+rVV10 converged them, and any other method is a single point on those. This sort of step hasn't been checked against measurements. Where 17 saddles from the same search were set against experiments, mostly for small molecules on silicon and metals, r²SCAN+rVV10's energy from the gas was off by 0.38 eV on average (70% of their mean size), and too low in 16. These checks, and any counts of repeated searches, are from calculations in our DFT code, another code. The quickest 26 of 28 steps that were searched afresh in both codes had the same sort of outcome, though in one a search found only a part of the path. Their r²SCAN+rVV10 barriers and other energies differed by a mean 0.018 eV (under 2%), and by at most 0.05 eV but for two reaction energies (0.13 and 0.28 eV), whose searches probably found different products. The other 2 weren't compared. RPBE has no dispersion term, so can put a state that dispersion binds, as it does a large adsorbed molecule, far too high. The methods' agreement is therefore also counted without it."], "members": [{"member": "F", "note": "Its own record lists a doubt. It's at Al88, which its earlier steps chose, so other members may be at other sites of the glass.", "r²SCAN+rVV10": -1.01, "HSE06-D3(BJ)": -0.84, "rev-vdW-DF2": -0.93, "RPBE": -0.49}, {"member": "Cl", "note": "Its own record lists a doubt. On its path the gas has already split at other atoms by intermediate 1, at -0.79 eV in r²SCAN+rVV10, and the way on to the named cation is uphill. It's at Al88, which its earlier steps chose, so other members may be at other sites of the glass.", "r²SCAN+rVV10": -0.57, "HSE06-D3(BJ)": -0.56, "rev-vdW-DF2": -0.57, "RPBE": -0.14}, {"member": "Br", "note": "Its own record lists a doubt. On its path the gas has already split at other atoms by intermediate 1, at -0.83 eV in r²SCAN+rVV10, and the way on to the named cation is uphill. It's at Al88, which its earlier steps chose, so other members may be at other sites of the glass.", "r²SCAN+rVV10": -0.61, "HSE06-D3(BJ)": -0.63, "rev-vdW-DF2": -0.62, "RPBE": -0.17}], "agreement": {"margin": 0.03, "all methods but RPBE": {"on_each_member's_sign": {"agree": 3, "disagree": 0}, "on_each_pair's_order": {"agree": 3, "disagree": 0}}, "all methods": {"on_each_member's_sign": {"agree": 3, "disagree": 0}, "on_each_pair's_order": {"agree": 2, "disagree": 0, "too_close_to_tell": 1}}, "HSE06-D3(BJ) against r²SCAN+rVV10": {"on_each_member's_sign": {"agree": 3, "disagree": 0}, "on_each_pair's_order": {"agree": 3, "disagree": 0}, "mean_difference": 0.0533, "mean_absolute_difference_as_percent_of_the_mean_size": 9.1, "mean_absolute_difference_in_changes_between_members_as_percent_of_their_mean_size": 43.2}, "rev-vdW-DF2 against r²SCAN+rVV10": {"on_each_member's_sign": {"agree": 3, "disagree": 0}, "on_each_pair's_order": {"agree": 3, "disagree": 0}, "mean_difference": 0.0233, "mean_absolute_difference_as_percent_of_the_mean_size": 4.1, "mean_absolute_difference_in_changes_between_members_as_percent_of_their_mean_size": 20.5}, "RPBE against r²SCAN+rVV10": {"on_each_member's_sign": {"agree": 3, "disagree": 0}, "on_each_pair's_order": {"agree": 2, "disagree": 0, "too_close_to_tell": 1}, "mean_difference": 0.463, "mean_absolute_difference_as_percent_of_the_mean_size": 63.5, "mean_absolute_difference_in_changes_between_members_as_percent_of_their_mean_size": 20.5}}}, {"quantity": "the reaction energy, in eV", "methods_and_checks": ["Plane-wave PAW DFT on slabs in VASP 6.6.1, with no zero-point terms. A learned potential proposed the structures, r²SCAN+rVV10 converged them, and any other method is a single point on those. This sort of step hasn't been checked against measurements. Where 17 saddles from the same search were set against experiments, mostly for small molecules on silicon and metals, r²SCAN+rVV10's energy from the gas was off by 0.38 eV on average (70% of their mean size), and too low in 16. These checks, and any counts of repeated searches, are from calculations in our DFT code, another code. The quickest 26 of 28 steps that were searched afresh in both codes had the same sort of outcome, though in one a search found only a part of the path. Their r²SCAN+rVV10 barriers and other energies differed by a mean 0.018 eV (under 2%), and by at most 0.05 eV but for two reaction energies (0.13 and 0.28 eV), whose searches probably found different products. The other 2 weren't compared. RPBE has no dispersion term, so can put a state that dispersion binds, as it does a large adsorbed molecule, far too high. The methods' agreement is therefore also counted without it."], "members": [{"member": "F", "note": "Its own record lists a doubt. It's at Al88, which its earlier steps chose, so other members may be at other sites of the glass. Its path ends as *AlF–F + H (on 1 O).", "r²SCAN+rVV10": -1.21, "HSE06-D3(BJ)": -1.1, "rev-vdW-DF2": -1.06, "RPBE": -0.75}, {"member": "Cl", "note": "Its own record lists a doubt. On its path the gas has already split at other atoms by intermediate 1, at -0.79 eV in r²SCAN+rVV10, and the way on to the named cation is uphill. It's at Al88, which its earlier steps chose, so other members may be at other sites of the glass. Its path ends as *AlCl–Cl + H (on 1 O). It's to the lowest product found, which is at another bond or site than the path. The path's own is -0.27 eV in r²SCAN+rVV10. The lowest product also has Al63–O77 formed, which its energy includes.", "r²SCAN+rVV10": -0.98, "HSE06-D3(BJ)": -1.01, "rev-vdW-DF2": -0.87, "RPBE": -0.41}, {"member": "Br", "note": "Its own record lists a doubt. On its path the gas has already split at other atoms by intermediate 1, at -0.83 eV in r²SCAN+rVV10, and the way on to the named cation is uphill. It's at Al88, which its earlier steps chose, so other members may be at other sites of the glass. Its path ends as *AlBr–Br + H (on 1 O).", "r²SCAN+rVV10": -0.33, "HSE06-D3(BJ)": -0.42, "rev-vdW-DF2": -0.35, "RPBE": 0.28}], "agreement": {"margin": 0.03, "all methods but RPBE": {"on_each_member's_sign": {"agree": 3, "disagree": 0}, "on_each_pair's_order": {"agree": 3, "disagree": 0}}, "all methods": {"on_each_member's_sign": {"agree": 2, "disagree": 1}, "on_each_pair's_order": {"agree": 3, "disagree": 0}}, "HSE06-D3(BJ) against r²SCAN+rVV10": {"on_each_member's_sign": {"agree": 3, "disagree": 0}, "on_each_pair's_order": {"agree": 3, "disagree": 0}, "mean_difference": -0.00333, "mean_absolute_difference_as_percent_of_the_mean_size": 9.1, "mean_absolute_difference_in_changes_between_members_as_percent_of_their_mean_size": 22.7}, "rev-vdW-DF2 against r²SCAN+rVV10": {"on_each_member's_sign": {"agree": 3, "disagree": 0}, "on_each_pair's_order": {"agree": 3, "disagree": 0}, "mean_difference": 0.08, "mean_absolute_difference_as_percent_of_the_mean_size": 11.1, "mean_absolute_difference_in_changes_between_members_as_percent_of_their_mean_size": 19.3}, "RPBE against r²SCAN+rVV10": {"on_each_member's_sign": {"agree": 2, "disagree": 1}, "on_each_pair's_order": {"agree": 3, "disagree": 0}, "mean_difference": 0.547, "mean_absolute_difference_as_percent_of_the_mean_size": 65.1, "mean_absolute_difference_in_changes_between_members_as_percent_of_their_mean_size": 17.0}}}]}